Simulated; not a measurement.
{"formula": "Sr3BiN", "space_group": "Pm-3m", "property": "Raman spectrum", "method": {"name": "harmonic modes at Γ, from force constants by displacements in r²SCAN+rVV10, and Born charges by perturbation theory in r²SCAN", "program": "The DFT code, with our own scripts for the modes and their symmetries", "known_error": "In our tests on 40 insulators, half of 110 measured Raman lines were met within 1.4%, and nine in ten within 7%."}, "notes": ["The vibrations are calculated without spin–orbit coupling, which can shift them with such heavy atoms.", "The remaining notes are on the crystal's structure and ground state.", "The ground state's two gaps alone don't show whether spin–orbit coupling has inverted the bands.", "Without spin–orbit coupling, the gap in r²SCAN+rVV10 of a compound of Pb, Bi or Po can be far wider than the real one, as it is in PbTe and Bi₂Te₃.", "With spin–orbit coupling a gap in r²SCAN+rVV10 is usually too narrow, unless the bands are inverted, so it needn't be nearer the real one than the gap without."], "caution": "The crystal's structure or ground state is in some doubt; see the notes after the results.", "values": {"lines_allowed_by_symmetry": 0, "strongest_line_cm-1": null, "strongest_line_percent_of_area": null, "strongest_line_efficiency_1e-9_per_cm_per_sr": 0, "total_efficiency_1e-9_per_cm_per_sr": 0, "lines": [], "optical_modes_by_where_symmetry_allows_them": {"infrared": "3T1u", "neither Raman nor infrared": "T2u"}, "mean_electronic_permittivity": 9.28}, "structure": {"cell": {"a": 5.199}, "sites": [["Sr", "3c", 0, 0.5, 0.5], ["Bi", "1a", 0, 0, 0], ["N", "1b", 0.5, 0.5, 0.5]], "relaxed_in": "r²SCAN+rVV10", "starting_structure": "a calculated one from the Materials Project"}, "ground_state": {"method": "r²SCAN+rVV10", "program": "dft", "energy_above_hull_meV_per_atom": 0, "magnetic_order": "none"}, "notes_on_the_results": {"notes": ["There is no first-order Raman line. Weaker scattering by pairs of phonons isn't calculated.", "A separate calculation of its harmonic spectrum, by frozen waves, found no imaginary mode at its own wavevectors.", "The remaining notes are on the crystal's structure and ground state.", "Learned potentials relaxed some other structures of this formula and put them higher, and DFT didn't calculate them, so one may still be lower."]}, "run_times": {"this_property": ["r²SCAN+rVV10 finite-difference Γ-point phonons with their ground state (5 atoms, 256 k-points): 14 s on 16 vCPUs (AMD EPYC).", "r²SCAN DFPT permittivity and Born charges with their ground state (5 atoms, 256 k-points, 2,048-point k-mesh for the density and further k-points of its own for the field's response): 40 s on 4 vCPUs (AMD EPYC).", "Together these used 6.4 vCPU-minutes."]}}